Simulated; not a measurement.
{"formula": "La2CdIn", "space_group": "Fm-3m", "property": "optical response and colour of a metal", "method": {"name": "r²SCAN", "program": "dft", "known_error": "In our tests on 21 metals, its reflectance near 633 nm missed the measured one by 4 percentage points in the median, but by 19 to 28 in copper, TiN and AuAl₂, and in an earlier test by 38 in VN."}, "notes": ["The spectrum is that of independent particles, without local fields or spin–orbit coupling. The free electrons' damping isn't calculated, but taken as 0.1 eV. The transitions between bands are smeared by 0.1 eV, and their lifetimes, which would smooth peaks and dips, are left out.", "A reflectance is a flat surface's at normal incidence, and the colour is that of its mirror reflection in daylight. They and ε are means over polarisations. The film is free-standing and has that mean ε, and the sunlight is AM1.5G. The sphere is far smaller than the wavelength, and a value for a range is a mean over photon energy. The dip is the lowest clear local minimum from 390 to 750 nm, and its place is only rough.", "These are the figures of the magnetic order that is given, and can change much with that order. The plasma energy and colour can be far off if the moments are false. r²SCAN misplaces the f levels of La, so the transitions from or to them are unreliable.", "The lowest plasmon is taken as the first energy at which ε₁ rises through zero with an ε₂ under 2, or under 5 if that zero is sharp. The strongest peak of energy loss can lie far higher. Over 8 eV ε₁ often grazes zero, so the plasmon can be many eV wide, and another zero could have counted. Its energy hasn't been tested against measurement."], "caution": "The crystal's structure or ground state is in some doubt; see the notes after the results.", "structure": {"cell": {"a": 7.904}, "sites": [["La", "8c", 0.25, 0.25, 0.25], ["Cd", "4a", 0, 0, 0], ["In", "4b", 0.5, 0.5, 0.5]], "relaxed_in": "r²SCAN", "starting_structure": "a calculated one from the Materials Project"}, "values": {"unscreened_plasma_energy_of_free_electrons_eV": 2.61, "lowest_plasmon_eV": 11.29, "interband_onset_eV": null, "reflectance_percent": {"450 nm": 56, "550 nm": 60, "633 nm": 56, "650 nm": 57}, "permittivity_at_633_nm": {"ε1": -1.9, "ε2": 21}, "dip_in_reflectance": {"wavelength_nm": 410, "reflectance_percent": 50}, "interband_ε2": {"0.5 eV": 37, "0.75 eV": 49, "1 eV": 38, "1.25 eV": 30, "1.5 eV": 27, "2 eV": 21, "3 eV": 10, "5 eV": 5.5}, "plasmonic_quality_−ε1/ε2_at_633_nm": 0.09, "colour_CIELAB": {"L*": 81, "a*": -5, "b*": 2, "C*": 5}, "sunlight_absorbed_by_an_opaque_piece_percent": 41, "daylight_through_a_10_nm_film_percent": 22, "absorption_of_a_small_sphere_in_water_um2_per_um3": {"400 to 700 nm": 19, "700 to 1350 nm": 5.1}, "mean_interband_ε2_from_800_to_2500_nm": 38}, "ground_state": {"method": "r²SCAN", "program": "dft", "energy_above_hull_meV_per_atom": 0, "magnetic_order": "ferromagnetic"}, "notes_on_the_results": {"notes": ["The mean ε₁ first rises through zero at 0.41 eV, but with an ε₂ of 49 that is too damped to count as a plasmon. The lowest zero that is sharp, or has little loss, is the plasmon at 11.29 eV.", "Up to 8 eV, the mean ε₂ of the transitions between bands has local peaks of 54 at 0.7 eV and 7.4 at 4.5 eV. It is already over 1 at 0.3 eV, the lowest energy that is looked at, so no onset is given. A clear window, in which it stays under 1 just above the plasmon, is looked for only where the plasmon lies under 5 eV.", "Between 0.5 and 5 eV, a small sphere of it in water absorbs with its most prominent peak at 3.84 eV, where its cross-section for each volume is 77 μm² per μm³ and ε is −2.2 + 5.0i. The sphere's plasmon needs ε₁ near −3.5 and a small ε₂.", "The remaining notes are on the crystal's structure and ground state.", "DFT often gives a metal weak moments that the real one lacks, so this one's may not be real."]}, "run_times": {"this_property": ["r²SCAN single point with independent-particle optics (4 atoms, 12×12×12 k-mesh, 87 bands, k·p interpolation between the k-points, spin-polarised): 48 s on 4 vCPUs (AMD EPYC)."]}}